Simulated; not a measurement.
{"series": "Loss of NH2 from MH(NH2) as a radical, in the gas", "what_changes": "the central atom, M", "about": "These values are gathered from the members' own records, and the series may have further members that aren't given here. A pair of members is compared in the methods that have both. The methods disagree on it if two put it in opposite orders, each by more than any stated margin, and it's otherwise too close to tell if one is within that margin. Signs are counted likewise. A percentage is null where the mean size is within the margin. Agreement between methods doesn't show that they're right.", "quantities": [{"quantity": "the reaction's enthalpy at 298 K, in kJ/mol", "methods_and_checks": ["Single points, in Gaussian bases, on PBE0-D3(BJ) structures, with shared vibrational and spin–orbit terms. CCSD(T) is in a triple-zeta basis, with MP2's correction to quadruple zeta. A member may never have been made. The check that follows covers only the members that are marked as within it. On 36 measured main-group bond enthalpies (nearly all to H, halogens or alkyls, and none of them to Ga or In), ωB97M-V is off by a mean of 10 kJ/mol (3.1%), and passes the marks that were set beforehand."], "members": [{"member": "ZnH(NH2)", "ωB97M-V": 358.1, "PBE0-D3(BJ)": 342.9, "r²SCAN-D4": 340.3, "ωB97M(2)": 364.3, "CCSD(T)": 368.4}, {"member": "SeH(NH2)", "ωB97M-V": 233.3, "PBE0-D3(BJ)": 234.0, "r²SCAN-D4": 221.7, "ωB97M(2)": 241.1, "CCSD(T)": 231.0}], "agreement": {"margin": 4.0, "all methods": {"on_each_member's_sign": {"agree": 2, "disagree": 0}, "on_each_pair's_order": {"agree": 1, "disagree": 0}}, "PBE0-D3(BJ) against ωB97M-V": {"on_each_member's_sign": {"agree": 2, "disagree": 0}, "on_each_pair's_order": {"agree": 1, "disagree": 0}, "mean_difference": -7.25, "mean_absolute_difference_as_percent_of_the_mean_size": 2.7, "mean_absolute_difference_in_changes_between_members_as_percent_of_their_mean_size": 12.7}, "r²SCAN-D4 against ωB97M-V": {"on_each_member's_sign": {"agree": 2, "disagree": 0}, "on_each_pair's_order": {"agree": 1, "disagree": 0}, "mean_difference": -14.7, "mean_absolute_difference_as_percent_of_the_mean_size": 5.0, "mean_absolute_difference_in_changes_between_members_as_percent_of_their_mean_size": 5.0}, "ωB97M(2) against ωB97M-V": {"on_each_member's_sign": {"agree": 2, "disagree": 0}, "on_each_pair's_order": {"agree": 1, "disagree": 0}, "mean_difference": 7.0, "mean_absolute_difference_as_percent_of_the_mean_size": 2.4, "mean_absolute_difference_in_changes_between_members_as_percent_of_their_mean_size": 1.3}, "CCSD(T) against ωB97M-V": {"on_each_member's_sign": {"agree": 2, "disagree": 0}, "on_each_pair's_order": {"agree": 1, "disagree": 0}, "mean_difference": 4.0, "mean_absolute_difference_as_percent_of_the_mean_size": 2.1, "mean_absolute_difference_in_changes_between_members_as_percent_of_their_mean_size": 10.1}}}, {"quantity": "the length of the bond that breaks, in Å", "methods_and_checks": ["Relaxed in PBE0-D3(BJ), in the DFT code. On 33 measured gas-phase bond lengths, PBE0-D3(BJ) is off by a mean of 0.009 Å (0.5%), and passes the marks that were set beforehand."], "members": [{"member": "ZnH(NH2)", "PBE0-D3(BJ)": 1.805}, {"member": "SeH(NH2)", "PBE0-D3(BJ)": 1.843}]}]}